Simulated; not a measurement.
{"formula": "CuCdVO4", "space_group": "Cmcm", "property": "shifts of the vibrations at Γ with pressure", "method": {"name": "harmonic modes at Γ, from force constants by perturbation theory in r²SCAN, in cells with 2% less and more volume, with the shape and atoms relaxed", "program": "The DFT code, with our own scripts for the modes and their slopes", "known_error": "In our tests on 14 insulators without moments, half of 62 measured slopes, all under 10 cm⁻¹ per GPa, were met within 0.4, and nine in ten within 1.1."}, "notes": ["A Grüneisen parameter is −d ln ν/d ln V, and a slope is that times the frequency over the bulk modulus, both at zero pressure and 0 K.", "Under 50 cm⁻¹ neither a Grüneisen parameter nor a slope counts as a value, since a small error in the forces can change them much.", "In our tests, two codes' Grüneisen parameters differed by up to 0.15 for lines above 170 cm⁻¹, and mostly by up to 0.4 for those from 90 to 150, and none under 90 was compared. For a line near 90 cm⁻¹ that pressure softens fast, they were −5.9 and −4.4.", "Polar modes are taken at their transverse frequencies.", "The remaining notes are on the crystal's structure and ground state.", "r²SCAN binds monovalent Cu in oxides too weakly against divalent Cu and the metal, by about 0.1 eV for each Cu atom in our test against measurement. So it makes Cu₂O unstable against CuO and Cu, though the real one is stable.", "r²SCAN puts Cu's and Ag's filled d levels too high, so such a compound's gap is typically 0.8 to 1.5 eV too narrow, and can close."], "caution": "Some of these results are doubtful; see the notes after them.", "values": {"highest_mode_slope_cm-1_per_GPa": 4.4, "highest_mode_gruneisen_parameter": 0.58, "least_gruneisen_parameter_of_modes_from_50_cm-1": null, "modes": [{"frequency_cm-1": 43, "symmetry": "B3u", "allowed_in": "infrared", "gruneisen_parameter": null, "slope_cm-1_per_GPa": null, "kinetic_energy_and_motion": "Cu 69%"}, {"frequency_cm-1": 53, "symmetry": "B1g", "allowed_in": "Raman", "gruneisen_parameter": null, "slope_cm-1_per_GPa": null, "kinetic_energy_and_motion": "Cu 96%"}, {"frequency_cm-1": 74, "symmetry": "B3g", "allowed_in": "Raman", "gruneisen_parameter": 0.7, "slope_cm-1_per_GPa": 0.4, "kinetic_energy_and_motion": "Cu 58%, O 24%, V 18%"}, {"frequency_cm-1": 76, "symmetry": "Ag", "allowed_in": "Raman", "gruneisen_parameter": 1.6, "slope_cm-1_per_GPa": 1.1, "kinetic_energy_and_motion": "Cu 99%"}, {"frequency_cm-1": 76, "symmetry": "B1u", "allowed_in": "infrared", "gruneisen_parameter": 0.8, "slope_cm-1_per_GPa": 0.6, "kinetic_energy_and_motion": "Cd 70%, Cu 18%"}, {"frequency_cm-1": 95, "symmetry": "B2u", "allowed_in": "infrared", "gruneisen_parameter": 2.6, "slope_cm-1_per_GPa": 2.2, "kinetic_energy_and_motion": "Cu 76%"}, {"frequency_cm-1": 96, "symmetry": "Au", "allowed_in": "neither Raman nor infrared", "gruneisen_parameter": -0.6, "slope_cm-1_per_GPa": -0.5, "kinetic_energy_and_motion": "Cd 90%"}, {"frequency_cm-1": 119, "symmetry": "B1u", "allowed_in": "infrared", "gruneisen_parameter": 1.5, "slope_cm-1_per_GPa": 1.6, "kinetic_energy_and_motion": "Cd 72%, Cu 15%"}, {"frequency_cm-1": 135, "symmetry": "B1g", "allowed_in": "Raman", "gruneisen_parameter": 1.5, "slope_cm-1_per_GPa": 1.9, "kinetic_energy_and_motion": "O 95%"}, {"frequency_cm-1": 155, "symmetry": "B3u", "allowed_in": "infrared", "gruneisen_parameter": -0.9, "slope_cm-1_per_GPa": -1.3, "kinetic_energy_and_motion": "O 65%"}, {"frequency_cm-1": 157, "symmetry": "B2u", "allowed_in": "infrared", "gruneisen_parameter": 3.2, "slope_cm-1_per_GPa": 4.7, "kinetic_energy_and_motion": "Cd 56%, O 29%"}, {"frequency_cm-1": 164, "symmetry": "Ag", "allowed_in": "Raman", "gruneisen_parameter": 2.5, "slope_cm-1_per_GPa": 3.8, "kinetic_energy_and_motion": "O 51%, V 48%"}, {"frequency_cm-1": 165, "symmetry": "B1g", "allowed_in": "Raman", "gruneisen_parameter": 2.3, "slope_cm-1_per_GPa": 3.5, "kinetic_energy_and_motion": "V 50%, O 48%"}, {"frequency_cm-1": 171, "symmetry": "B2u", "allowed_in": "infrared", "gruneisen_parameter": 1.18, "slope_cm-1_per_GPa": 1.9, "kinetic_energy_and_motion": "Cd 94%"}, {"frequency_cm-1": 190, "symmetry": "Au", "allowed_in": "neither Raman nor infrared", "gruneisen_parameter": -0.63, "slope_cm-1_per_GPa": -1.1, "kinetic_energy_and_motion": "O 93%"}, {"frequency_cm-1": 213, "symmetry": "B3u", "allowed_in": "infrared", "gruneisen_parameter": 2.14, "slope_cm-1_per_GPa": 4.2, "kinetic_energy_and_motion": "O 67%, Cd 29%"}, {"frequency_cm-1": 229, "symmetry": "B2g", "allowed_in": "Raman", "gruneisen_parameter": 1.3, "slope_cm-1_per_GPa": 2.7, "kinetic_energy_and_motion": "O 100%"}, {"frequency_cm-1": 235, "symmetry": "B1u", "allowed_in": "infrared", "gruneisen_parameter": 2.59, "slope_cm-1_per_GPa": 5.6, "kinetic_energy_and_motion": "O 48%, V 24%"}, {"frequency_cm-1": 264, "symmetry": "B3g", "allowed_in": "Raman", "gruneisen_parameter": 1.4, "slope_cm-1_per_GPa": 3.4, "kinetic_energy_and_motion": "O 51%, V 40%"}, {"frequency_cm-1": 290, "symmetry": "B3u", "allowed_in": "infrared", "gruneisen_parameter": -0.33, "slope_cm-1_per_GPa": -0.9, "kinetic_energy_and_motion": "O 64%, V 32%"}, {"frequency_cm-1": 308, "symmetry": "Ag", "allowed_in": "Raman", "gruneisen_parameter": 1.63, "slope_cm-1_per_GPa": 4.6, "kinetic_energy_and_motion": "O 95%"}, {"frequency_cm-1": 326, "symmetry": "B2g", "allowed_in": "Raman", "gruneisen_parameter": 0.45, "slope_cm-1_per_GPa": 1.3, "kinetic_energy_and_motion": "O 100%"}, {"frequency_cm-1": 338, "symmetry": "B1g", "allowed_in": "Raman", "gruneisen_parameter": -0.11, "slope_cm-1_per_GPa": -0.3, "kinetic_energy_and_motion": "O 88%"}, {"frequency_cm-1": 342, "symmetry": "B2u", "allowed_in": "infrared", "gruneisen_parameter": 1.5, "slope_cm-1_per_GPa": 4.7, "kinetic_energy_and_motion": "O 79%, V 15%"}, {"frequency_cm-1": 364, "symmetry": "B1u", "allowed_in": "infrared", "gruneisen_parameter": 1.0, "slope_cm-1_per_GPa": 3.3, "kinetic_energy_and_motion": "O 87%"}, {"frequency_cm-1": 381, "symmetry": "B3g", "allowed_in": "Raman", "gruneisen_parameter": 1.03, "slope_cm-1_per_GPa": 3.6, "kinetic_energy_and_motion": "O 92%"}, {"frequency_cm-1": 381, "symmetry": "Au", "allowed_in": "neither Raman nor infrared", "gruneisen_parameter": 0.99, "slope_cm-1_per_GPa": 3.5, "kinetic_energy_and_motion": "O 97%"}, {"frequency_cm-1": 404, "symmetry": "B1u", "allowed_in": "infrared", "gruneisen_parameter": 1.09, "slope_cm-1_per_GPa": 4.0, "kinetic_energy_and_motion": "O 56%, Cu 31%"}, {"frequency_cm-1": 417, "symmetry": "B3g", "allowed_in": "Raman", "gruneisen_parameter": 0.82, "slope_cm-1_per_GPa": 3.1, "kinetic_energy_and_motion": "O 65%, Cu 25%"}, {"frequency_cm-1": 438, "symmetry": "Ag", "allowed_in": "Raman", "gruneisen_parameter": 0.61, "slope_cm-1_per_GPa": 2.5, "kinetic_energy_and_motion": "O 86%"}, {"frequency_cm-1": 447, "symmetry": "B2u", "allowed_in": "infrared", "gruneisen_parameter": 0.73, "slope_cm-1_per_GPa": 3.0, "kinetic_energy_and_motion": "O 86%"}, {"frequency_cm-1": 673, "symmetry": "B1g", "allowed_in": "Raman", "gruneisen_parameter": 0.84, "slope_cm-1_per_GPa": 5.2, "kinetic_energy_and_motion": "O 64%, V 36%; stretches V–O"}, {"frequency_cm-1": 707, "symmetry": "B3u", "allowed_in": "infrared", "gruneisen_parameter": 0.63, "slope_cm-1_per_GPa": 4.1, "kinetic_energy_and_motion": "O 66%, V 33%; stretches V–O"}, {"frequency_cm-1": 751, "symmetry": "B2u", "allowed_in": "infrared", "gruneisen_parameter": 0.6, "slope_cm-1_per_GPa": 4.1, "kinetic_energy_and_motion": "O 84%, V 16%; stretches V–O"}, {"frequency_cm-1": 753, "symmetry": "Ag", "allowed_in": "Raman", "gruneisen_parameter": 0.64, "slope_cm-1_per_GPa": 4.4, "kinetic_energy_and_motion": "O 72%, V 28%; stretches V–O"}, {"frequency_cm-1": 803, "symmetry": "B1u", "allowed_in": "infrared", "gruneisen_parameter": 0.58, "slope_cm-1_per_GPa": 4.3, "kinetic_energy_and_motion": "O 69%, V 30%; stretches V–O"}, {"frequency_cm-1": 822, "symmetry": "Ag", "allowed_in": "Raman", "gruneisen_parameter": 0.47, "slope_cm-1_per_GPa": 3.5, "kinetic_energy_and_motion": "O 96%; stretches V–O"}, {"frequency_cm-1": 823, "symmetry": "B2u", "allowed_in": "infrared", "gruneisen_parameter": 0.46, "slope_cm-1_per_GPa": 3.5, "kinetic_energy_and_motion": "O 87%; stretches V–O"}, {"frequency_cm-1": 832, "symmetry": "B3g", "allowed_in": "Raman", "gruneisen_parameter": 0.58, "slope_cm-1_per_GPa": 4.4, "kinetic_energy_and_motion": "O 69%, V 31%; stretches V–O"}], "bulk_modulus_GPa": 109, "percent_change_of_axes_for_1_percent_of_volume": {"a": 0.37, "b": 0.55, "c": 0.08}}, "structure": {"cell": {"a": 5.982, "b": 8.996, "c": 6.492}, "sites": [["Cu", "4c", 0, 0.3075, 0.25], ["Cd", "4a", 0, 0, 0], ["V", "4c", 0, 0.6344, 0.25], ["O", "8f", 0, 0.2585, 0.5323], ["O", "8g", 0.2333, 0.5174, 0.25]], "relaxed_in": "r²SCAN", "starting_structure": "a measured one from the Crystallography Open Database"}, "ground_state": {"method": "r²SCAN", "program": "dft", "energy_above_hull_meV_per_atom": 27, "magnetic_order": "none"}, "notes_on_the_results": {"notes": ["The lines at 43 and 53 cm⁻¹ move too unevenly on the two sides to have a single slope. Squeezing and stretching give Grüneisen parameters of 17.61 and 10.40 at 43 cm⁻¹; 7.12 and 3.24 at 53 cm⁻¹. Any other figure for such a line is the mean of the two sides', and counts as no value.", "A separate calculation of its harmonic spectrum, by frozen waves, found no imaginary mode at its own wavevectors."]}, "run_times": {"this_property": ["r²SCAN relaxation in a fixed cell, 8 runs (14 atoms, 240 k-points): from 11 s (3 steps) to 21 s (6 steps) on 16 vCPUs (AMD EPYC), summing to 2.2 min.", "r²SCAN DFPT Γ-point phonons with their ground state, 4 runs (14 atoms): from 59 s (144 k-points) to 2.9 min (480 k-points) on 16 vCPUs (Intel Xeon), summing to 8.1 min.", "Together these used 2.7 vCPU-hours."]}}